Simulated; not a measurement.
{"material": "amorphous SiO₂/largely crystalline HfO₂ with an oxide layer of 75% Sc and 25% Nb", "family": "dipole layers between amorphous silica and largely crystalline hafnia", "design": {"dopant": "Sc", "codopant": "Nb", "share": 25}, "added_cations_1e14_per_cm2": {"Nb": 1.81, "Sc": 5.44}, "method": "Learned potentials made this structure. NEP89 quenched the two films, and PET-MAD relaxed them, and then, with every mass set to 25 u, melted the middle of the stack at 5000 K, held it at 3200 K for 4.5 ps, cooled it to 1400 K in 9 ps and then to 100 K, and relaxed it. r²SCAN at 500 eV (PAW, Γ point, dipole correction) then relaxed it for up to 12 steps, towards 0.12 eV/Å. Atoms tagged 0 stayed where the potentials put them, and those tagged 2 moved as one body. The undoped stacks' and crystalline oxides' values were calculated beforehand in the DFT code, with the same PAW files. A threshold shift is the vacuum step of a blank, which is the same stack with a layer of HfO₂, less this stack's.", "check_against_measurements": "This method missed its check: for six elements, differences between mean shifts were 0.32 V off, where 0.25 was allowed and predicting no change gives 0.44. That supports a large change's direction, and not its size. The other quantities are unchecked. No measured shift was compared for Nb. Measured with Sc alone, in other stacks: −0.05 V for a whole film of its oxide, with fixed charge taken out (Adachi et al., ECS Transactions 11(4), 157, 2007).", "limits": "There is no silicon channel, gate metal or fixed charge, and the layer was put at the interface by hand. The potentials have no explicit long-range electrostatics. PET-MAD's energies favour large dipoles more than r²SCAN's do, so it probably exaggerates differences between layers. The slab's free faces can set its gap. The melt's height is fixed by an assumed volume for each oxide, which the added thickness mostly repeats.", "note": "This is one small glass. Its step scatters from glass to glass by 0.6 to 1.2 V, depending on the layer, so only the mean of many is a prediction. A state's shares are as the DFT code divides it among the atoms, and another division would give other shares.", "zero_of_the_shifts": "The blank only adds HfO₂ to HfO₂, which should shift nothing, yet its vacuum step lies 0.26 ± 0.05 V from that of the stack with no layer, for an unknown cause. So the zero of these shifts is unsure by about that much, and those from the blank were mostly more negative than the measured ones. This layer's mean shift is negative from the blank and positive from the stack with no layer, so the calculation doesn't show which way it moves a threshold.", "threshold_shift_of_all_cells_V": {"mean": -0.209, "standard_error": 0.058, "cells": 128, "mean_from_the_stack_with_no_layer": 0.055}, "r2SCAN": {"vacuum_step_hafnia_less_silica_eV": -1.548, "slab_gap_eV": 3.95, "highest_filled_state_shares": {"Si": 0.01, "O": 0.93, "Hf": 0.01, "Sc": 0.05, "Nb": 0.0}, "lowest_empty_state_shares": {"Si": 0.0, "O": 0.34, "Hf": 0.11, "Sc": 0.12, "Nb": 0.44}, "threshold_shift_V": 0.004, "largest_force_left_eV_per_angstrom": 0.088, "dopants": {"Nb": {"effective_coordination_number": 4.02, "oxygen_bond_angstrom": 1.871, "share_of_its_oxygens_on_Si": 0.0, "share_of_its_oxygens_on_Hf": 0.44}, "Sc": {"effective_coordination_number": 4.12, "oxygen_bond_angstrom": 2.048, "share_of_its_oxygens_on_Si": 0.21, "share_of_its_oxygens_on_Hf": 0.42}}, "Si_O_Si_bridges": 46, "oxygens_on_one_Si": 4, "O_O_bonds": 0}, "structure_from_the_learned_potentials": {"cell_angstrom": [10.5, 10.5, 29.0], "elements": "Si O Si Si Si O O O O Si O O Si O O O O O Si O O Si O O Si Si O Si O Si O O O O Si O O Si O Si O O O Si Si O Si Si Si O Si O O O Si O O O O O O O O Si O O O O O Si O O Hf O Hf O O O O O O Hf O O O Hf Hf O Hf O O Hf Hf Hf O O Hf O Hf O O Hf Hf Hf O Hf O O O Hf O O Hf Hf Hf O O O O O O Hf O O Hf O O O O O O O O O O Hf O O Hf Hf O O O O O O O O Sc O O Sc O Sc O O O Sc Sc Sc O O Nb Nb O O", "tags": "0000100111000100000111001101100111011011100001101100001110011011110010002212121222122121222221112111211221222211221221211221112222211111121111111111111111111111111111", "positions_angstrom": [[8.664, 9.329, 6.258], [10.185, 8.838, 6.197], [7.684, 6.596, 6.111], [7.259, 2.282, 8.537], [7.74, 8.749, 11.84], [2.057, 10.131, 6.179], [5.978, 1.662, 7.743], [2.32, 5.93, 11.129], [4.357, 7.449, 11.872], [2.709, 2.314, 9.141], [9.453, 3.037, 5.264], [3.985, 9.291, 7.654], [4.941, 5.082, 6.284], [10.127, 10.096, 9.716], [10.035, 4.465, 7.513], [1.264, 8.725, 8.243], [8.048, 9.364, 7.778], [1.68, 3.224, 8.31], [7.469, 8.053, 8.578], [3.674, 9.884, 12.597], [3.549, 7.313, 9.382], [2.062, 9.579, 12.548], [6.226, 5.941, 5.768], [8.746, 0.332, 5.648], [5.154, 4.323, 9.226], [3.781, 6.458, 10.745], [8.416, 2.32, 7.422], [9.13, 0.579, 10.518], [4.06, 3.144, 9.422], [5.539, 1.998, 6.197], [4.389, 0.881, 5.927], [2.187, 5.315, 13.971], [0.166, 7.449, 10.342], [7.955, 1.365, 9.714], [3.386, 0.126, 6.968], [2.003, 1.708, 10.455], [0.333, 4.896, 9.896], [2.026, 5.938, 6.132], [8.458, 10.259, 11.747], [4.747, 9.03, 11.768], [6.657, 3.649, 9.204], [6.88, 1.986, 5.275], [7.811, 8.13, 5.51], [4.512, 8.522, 8.955], [0.859, 4.606, 8.427], [9.953, 1.741, 11.384], [1.089, 1.81, 11.772], [1.22, 8.806, 6.621], [0.708, 6.047, 10.963], [4.903, 5.312, 10.484], [9.922, 4.499, 5.884], [8.8, 5.603, 5.489], [1.813, 5.718, 7.732], [5.887, 7.891, 8.437], [0.96, 4.517, 13.307], [1.402, 3.253, 12.376], [6.238, 9.174, 12.299], [4.932, 5.23, 7.888], [3.539, 5.602, 5.666], [1.811, 9.266, 10.929], [1.343, 0.555, 12.767], [0.9, 5.006, 5.368], [4.745, 9.507, 10.207], [0.742, 8.878, 9.781], [7.775, 8.198, 10.227], [0.084, 5.543, 12.371], [4.967, 3.49, 5.973], [1.839, 7.519, 5.878], [1.645, 8.427, 13.564], [8.409, 1.913, 5.85], [7.998, 6.759, 7.726], [3.024, 1.074, 8.212], [6.223, 5.254, 22.21], [7.334, 3.504, 21.92], [4.57, 0.026, 19.582], [10.056, 0.002, 21.722], [0.611, 3.5, 18.158], [7.665, 1.755, 23.734], [8.61, 0.255, 17.655], [4.856, 1.751, 23.686], [10.055, 3.497, 21.718], [3.558, 0.001, 23.309], [0.623, 10.388, 18.12], [2.086, 0.0, 21.917], [7.336, 0.006, 21.92], [1.981, 8.802, 18.219], [0.971, 1.751, 22.199], [5.95, 5.264, 20.104], [0.973, 8.751, 22.201], [2.414, 8.752, 23.731], [2.413, 1.754, 23.725], [8.81, 3.501, 23.307], [0.972, 5.25, 22.2], [9.705, 3.552, 19.576], [0.704, 1.702, 20.037], [2.068, 5.436, 16.447], [6.223, 8.755, 22.208], [5.919, 7.055, 18.06], [9.872, 7.08, 19.58], [8.679, 8.896, 19.722], [4.807, 0.004, 21.726], [4.792, 6.965, 19.699], [1.833, 5.12, 18.357], [8.81, 0.004, 23.308], [7.667, 5.252, 23.736], [1.932, 1.71, 18.348], [10.108, 1.752, 23.678], [4.857, 5.253, 23.684], [2.085, 7.001, 21.918], [6.22, 1.754, 22.209], [5.949, 1.727, 19.885], [3.481, 5.388, 19.473], [3.559, 7.0, 23.31], [3.556, 3.501, 23.309], [9.783, 0.067, 19.646], [10.053, 7.0, 21.718], [4.856, 8.751, 23.681], [6.89, 8.643, 16.176], [2.414, 5.251, 23.73], [10.166, 9.099, 15.774], [5.845, 10.322, 18.0], [8.812, 7.002, 23.309], [7.666, 8.758, 23.735], [3.486, 8.556, 19.519], [4.571, 3.527, 19.527], [3.444, 1.78, 19.829], [4.805, 7.002, 21.725], [10.108, 5.25, 23.675], [4.805, 3.502, 21.726], [2.086, 3.503, 21.913], [10.108, 8.747, 23.677], [6.508, 1.861, 16.199], [0.706, 8.782, 20.086], [2.954, 8.193, 16.553], [3.191, 0.061, 18.004], [7.261, 8.72, 18.206], [0.634, 5.254, 20.091], [7.335, 7.005, 21.925], [7.156, 1.925, 18.12], [7.304, 5.36, 17.991], [4.536, 10.495, 15.132], [5.996, 8.753, 20.064], [5.959, 3.668, 18.112], [8.289, 3.685, 13.809], [8.624, 1.805, 19.685], [3.096, 3.36, 17.864], [0.91, 7.021, 18.217], [8.563, 7.151, 17.973], [9.063, 4.478, 15.372], [10.062, 6.356, 15.129], [7.604, 5.692, 16.045], [8.255, 1.921, 13.242], [0.376, 3.737, 14.632], [8.496, 7.609, 15.114], [8.33, 7.94, 13.091], [9.121, 1.082, 14.848], [1.141, 1.562, 16.336], [1.508, 6.993, 15.044], [4.824, 9.158, 16.416], [2.215, 3.632, 15.621], [8.656, 5.282, 19.599], [3.89, 2.88, 14.884], [10.062, 0.356, 16.228], [5.279, 1.661, 14.835], [8.465, 3.524, 17.676], [6.296, 1.627, 13.297]]}, "structure_after_r2SCAN": {"cell_angstrom": [10.5, 10.5, 29.0], "elements": "Si O Si Si Si O O O O Si O O Si O O O O O Si O O Si O O Si Si O Si O Si O O O O Si O O Si O Si O O O Si Si O Si Si Si O Si O O O Si O O O O O O O O Si O O O O O Si O O Hf O Hf O O O O O O Hf O O O Hf Hf O Hf O O Hf Hf Hf O O Hf O Hf O O Hf Hf Hf O Hf O O O Hf O O Hf Hf Hf O O O O O O Hf O O Hf O O O O O O O O O O Hf O O Hf Hf O O O O O O O O Sc O O Sc O Sc O O O Sc Sc Sc O O Nb Nb O O", "tags": "0000100111000100000111001101100111011011100001101100001110011011110010002212121222122121222221112111211221222211221221211221112222211111121111111111111111111111111111", "positions_angstrom": [[8.664, 9.329, 6.258], [10.185, 8.838, 6.197], [7.684, 6.596, 6.111], [7.259, 2.282, 8.537], [7.785, 8.789, 11.788], [2.057, 10.131, 6.179], [5.978, 1.662, 7.743], [2.303, 5.976, 11.084], [4.372, 7.491, 11.857], [2.743, 2.336, 9.119], [9.453, 3.037, 5.264], [3.985, 9.291, 7.654], [4.941, 5.082, 6.284], [10.145, 10.192, 9.622], [10.035, 4.465, 7.513], [1.264, 8.725, 8.243], [8.048, 9.364, 7.778], [1.68, 3.224, 8.31], [7.469, 8.053, 8.578], [3.723, 9.956, 12.533], [3.546, 7.328, 9.384], [2.107, 9.738, 12.412], [6.226, 5.941, 5.768], [8.746, 0.332, 5.648], [5.172, 4.34, 9.225], [3.784, 6.48, 10.747], [8.416, 2.32, 7.422], [9.147, 0.619, 10.475], [4.097, 3.147, 9.389], [5.539, 1.998, 6.197], [4.389, 0.881, 5.927], [2.232, 5.528, 13.768], [0.176, 7.57, 10.337], [7.936, 1.391, 9.725], [3.386, 0.126, 6.968], [2.061, 1.821, 10.475], [0.313, 4.976, 9.872], [2.026, 5.938, 6.132], [8.527, 10.264, 11.679], [4.792, 9.067, 11.733], [6.677, 3.67, 9.184], [6.88, 1.986, 5.275], [7.811, 8.13, 5.51], [4.512, 8.522, 8.955], [0.859, 4.606, 8.427], [9.973, 1.828, 11.29], [1.092, 1.935, 11.735], [1.22, 8.806, 6.621], [0.698, 6.152, 10.91], [4.893, 5.32, 10.487], [9.922, 4.499, 5.884], [8.8, 5.603, 5.489], [1.813, 5.718, 7.732], [5.887, 7.891, 8.437], [0.942, 4.721, 13.236], [1.285, 3.378, 12.371], [6.282, 9.215, 12.265], [4.932, 5.23, 7.888], [3.539, 5.602, 5.666], [1.861, 9.444, 10.807], [1.39, 0.689, 12.719], [0.9, 5.006, 5.368], [4.775, 9.531, 10.176], [0.748, 8.977, 9.744], [7.791, 8.195, 10.204], [0.039, 5.71, 12.313], [4.967, 3.49, 5.973], [1.839, 7.519, 5.878], [1.618, 8.568, 13.351], [8.409, 1.913, 5.85], [7.998, 6.759, 7.726], [3.024, 1.074, 8.212], [6.286, 5.796, 21.837], [7.397, 4.046, 21.547], [4.646, 0.543, 19.22], [10.119, 0.543, 21.349], [0.717, 4.042, 17.773], [7.728, 2.296, 23.361], [8.698, 0.764, 17.317], [4.919, 2.293, 23.313], [10.118, 4.038, 21.345], [3.621, 0.543, 22.936], [0.692, 10.91, 17.804], [2.149, 0.542, 21.544], [7.399, 0.548, 21.548], [2.06, 9.33, 17.848], [1.034, 2.293, 21.826], [6.048, 5.808, 19.714], [1.036, 9.293, 21.829], [2.477, 9.294, 23.359], [2.476, 2.296, 23.352], [8.874, 4.043, 22.934], [1.036, 5.792, 21.827], [9.804, 4.08, 19.202], [0.756, 2.256, 19.672], [2.455, 5.958, 16.19], [6.286, 9.297, 21.835], [5.988, 7.587, 17.709], [9.959, 7.615, 19.194], [8.752, 9.418, 19.379], [4.87, 0.546, 21.353], [4.844, 7.497, 19.334], [1.942, 5.644, 18.031], [8.873, 0.545, 22.936], [7.73, 5.794, 23.363], [2.014, 2.215, 18.013], [10.171, 2.294, 23.306], [4.92, 5.794, 23.312], [2.148, 7.543, 21.545], [6.283, 2.296, 21.836], [6.02, 2.241, 19.516], [3.567, 5.891, 19.161], [3.622, 7.542, 22.937], [3.619, 4.043, 22.936], [9.835, 0.599, 19.289], [10.116, 7.542, 21.345], [4.92, 9.293, 23.309], [6.977, 9.142, 15.86], [2.477, 5.793, 23.358], [10.304, 9.541, 15.535], [5.915, 10.848, 17.626], [8.876, 7.543, 22.937], [7.73, 9.299, 23.363], [3.548, 9.064, 19.158], [4.65, 4.021, 19.171], [3.518, 2.292, 19.507], [4.868, 7.543, 21.352], [10.172, 5.791, 23.302], [4.868, 4.043, 21.354], [2.149, 4.045, 21.541], [10.172, 9.288, 23.305], [6.734, 2.391, 15.804], [0.78, 9.293, 19.714], [3.053, 8.723, 16.222], [3.261, 0.578, 17.688], [7.336, 9.264, 17.865], [0.706, 5.791, 19.729], [7.398, 7.547, 21.552], [7.251, 2.427, 17.762], [7.328, 5.88, 17.716], [4.698, 11.042, 14.811], [6.059, 9.288, 19.698], [6.047, 4.165, 17.758], [8.412, 4.127, 13.626], [8.693, 2.347, 19.335], [3.209, 3.846, 17.545], [1.009, 7.523, 17.832], [8.65, 7.698, 17.583], [9.128, 4.834, 15.265], [10.184, 6.675, 15.104], [7.642, 6.137, 15.773], [8.392, 2.428, 12.943], [0.448, 4.096, 14.65], [8.584, 7.908, 15.028], [8.412, 7.992, 13.012], [9.282, 1.524, 14.505], [1.319, 1.976, 16.024], [1.583, 7.298, 14.879], [4.933, 9.635, 16.04], [2.462, 4.104, 15.384], [8.746, 5.82, 19.235], [4.118, 3.404, 14.558], [10.208, 0.809, 15.89], [5.477, 2.173, 14.462], [8.566, 4.039, 17.342], [6.437, 2.092, 12.893]]}, "run_times": ["melt and quench of 2 cells with the learned potential PET-MAD, 64 runs (166 atoms): 2,977 to 4,756 s each on 4 vCPUs (AMD EPYC, Intel Xeon).", "r²SCAN relaxation, 128 runs (166 atoms): 106 to 1,069 s each on 16 vCPUs (AMD EPYC, Intel Xeon).", "HSE06 single point, 4 runs (166 atoms): 467 to 502 s each on 16 vCPUs (AMD EPYC)."]}